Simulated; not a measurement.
{"series": "dissociative adsorption, as the crystal changes (reaction: SbH₃(g) → SbH₂* + H*; face: (110); cover of the other sites: none; site: two bonded surface atoms)", "what_changes": "the crystal", "about": "These values are gathered from the members' own records, and the series may have further members that aren't given here. A pair of members is compared in the methods that have both. The methods disagree on it if two put it in opposite orders, each by more than any stated margin, and it's otherwise too close to tell if one is within that margin. Signs are counted likewise. A percentage is null where the mean size is within the margin. Agreement between methods doesn't show that they're right.", "quantities": [{"quantity": "the barrier from the lowest earlier minimum on the surface to the saddle, in eV", "methods_and_checks": ["Plane-wave PAW DFT on slabs in VASP 6.6.1, with no zero-point terms. A learned potential proposed the structures, r²SCAN+rVV10 converged them, and any other method is a single point on those. This sort of step missed our check against measurements. Against 3 measured activation energies of hydrides' and HCl's sticking on Si(001) and Ge(001), with zero-point terms added and the lowest of our mechanisms for each, r²SCAN+rVV10 was off by 0.33 eV on average (98% of their mean size), and too low in each. On the same structures the error was 0.26 eV (77%) in HSE06-D3(BJ), 0.21 eV (62%) in rev-vdW-DF2, 0.19 eV (57%) in RPBE. An apparent activation energy of sticking is only a rough measure of the saddle's energy from the gas. These checks, and any counts of repeated searches, are from calculations in our DFT code, another code. On our DFT code's structures for 81 cases, VASP's barriers and energies differed from that code's by a mean 0.016 eV in r²SCAN+rVV10 (1.4% of their mean size), by 0.009 eV or less in HSE06-D3(BJ) and RPBE (under 1%), and by 0.031 eV in rev-vdW-DF2 (3%). In the 38 quickest of 64 cases that were repeated whole, r²SCAN+rVV10's values differed by a median 0.013 eV (1%). But three of those searches ended with another path or site, and had values up to fourfold, or 1.5 eV, apart. RPBE has no dispersion term, so can put a state that dispersion binds, as it does a large adsorbed molecule, far too high. The methods' agreement is therefore also counted without it."], "members": [{"member": "AlAs, at two bonded surface atoms (bare Al and bare As)", "note": "Its reaction energy is for the product in which SbH₂ goes to the As atom and H to the Al atom, and its other values are for a path on which SbH₂ goes to the Al atom and H to the As atom.", "r²SCAN+rVV10": 0.9, "HSE06-D3(BJ)": 0.98, "rev-vdW-DF2": 0.79, "RPBE": 0.82}, {"member": "GaP, at two bonded surface atoms (bare Ga and bare P)", "r²SCAN+rVV10": 1.03, "HSE06-D3(BJ)": 1.08, "rev-vdW-DF2": 0.98, "RPBE": 0.98}, {"member": "InP, at two bonded surface atoms (bare In and bare P)", "r²SCAN+rVV10": 0.97, "HSE06-D3(BJ)": 1.02, "rev-vdW-DF2": 0.91, "RPBE": 0.91}], "agreement": {"margin": 0.03, "all methods but RPBE": {"on_each_member's_sign": {"agree": 3, "disagree": 0}, "on_each_pair's_order": {"agree": 3, "disagree": 0}}, "all methods": {"on_each_member's_sign": {"agree": 3, "disagree": 0}, "on_each_pair's_order": {"agree": 3, "disagree": 0}}, "HSE06-D3(BJ) against r²SCAN+rVV10": {"on_each_member's_sign": {"agree": 3, "disagree": 0}, "on_each_pair's_order": {"agree": 3, "disagree": 0}, "mean_difference": 0.06, "mean_absolute_difference_as_percent_of_the_mean_size": 6.2, "mean_absolute_difference_in_changes_between_members_as_percent_of_their_mean_size": 23.1}, "rev-vdW-DF2 against r²SCAN+rVV10": {"on_each_member's_sign": {"agree": 3, "disagree": 0}, "on_each_pair's_order": {"agree": 3, "disagree": 0}, "mean_difference": -0.0733, "mean_absolute_difference_as_percent_of_the_mean_size": 7.6, "mean_absolute_difference_in_changes_between_members_as_percent_of_their_mean_size": 46.2}, "RPBE against r²SCAN+rVV10": {"on_each_member's_sign": {"agree": 3, "disagree": 0}, "on_each_pair's_order": {"agree": 3, "disagree": 0}, "mean_difference": -0.0633, "mean_absolute_difference_as_percent_of_the_mean_size": 6.6, "mean_absolute_difference_in_changes_between_members_as_percent_of_their_mean_size": 23.1}}}, {"quantity": "the largest rise on the whole way from the reactants to the products, any desorption included, in eV", "methods_and_checks": ["Plane-wave PAW DFT on slabs in VASP 6.6.1, with no zero-point terms. A learned potential proposed the structures, r²SCAN+rVV10 converged them, and any other method is a single point on those. This sort of step missed our check against measurements. Against 3 measured activation energies of hydrides' and HCl's sticking on Si(001) and Ge(001), with zero-point terms added and the lowest of our mechanisms for each, r²SCAN+rVV10 was off by 0.33 eV on average (98% of their mean size), and too low in each. On the same structures the error was 0.26 eV (77%) in HSE06-D3(BJ), 0.21 eV (62%) in rev-vdW-DF2, 0.19 eV (57%) in RPBE. An apparent activation energy of sticking is only a rough measure of the saddle's energy from the gas. These checks, and any counts of repeated searches, are from calculations in our DFT code, another code. On our DFT code's structures for 81 cases, VASP's barriers and energies differed from that code's by a mean 0.016 eV in r²SCAN+rVV10 (1.4% of their mean size), by 0.009 eV or less in HSE06-D3(BJ) and RPBE (under 1%), and by 0.031 eV in rev-vdW-DF2 (3%). In the 38 quickest of 64 cases that were repeated whole, r²SCAN+rVV10's values differed by a median 0.013 eV (1%). But three of those searches ended with another path or site, and had values up to fourfold, or 1.5 eV, apart. RPBE has no dispersion term, so can put a state that dispersion binds, as it does a large adsorbed molecule, far too high. The methods' agreement is therefore also counted without it."], "members": [{"member": "AlAs, at two bonded surface atoms (bare Al and bare As)", "note": "Its reaction energy is for the product in which SbH₂ goes to the As atom and H to the Al atom, and its other values are for a path on which SbH₂ goes to the Al atom and H to the As atom.", "r²SCAN+rVV10": 0.9, "HSE06-D3(BJ)": 0.98, "rev-vdW-DF2": 0.79, "RPBE": 0.82}, {"member": "GaP, at two bonded surface atoms (bare Ga and bare P)", "r²SCAN+rVV10": 1.03, "HSE06-D3(BJ)": 1.08, "rev-vdW-DF2": 0.98, "RPBE": 0.98}, {"member": "InP, at two bonded surface atoms (bare In and bare P)", "r²SCAN+rVV10": 0.97, "HSE06-D3(BJ)": 1.02, "rev-vdW-DF2": 0.91, "RPBE": 0.91}], "agreement": {"margin": 0.03, "all methods but RPBE": {"on_each_member's_sign": {"agree": 3, "disagree": 0}, "on_each_pair's_order": {"agree": 3, "disagree": 0}}, "all methods": {"on_each_member's_sign": {"agree": 3, "disagree": 0}, "on_each_pair's_order": {"agree": 3, "disagree": 0}}, "HSE06-D3(BJ) against r²SCAN+rVV10": {"on_each_member's_sign": {"agree": 3, "disagree": 0}, "on_each_pair's_order": {"agree": 3, "disagree": 0}, "mean_difference": 0.06, "mean_absolute_difference_as_percent_of_the_mean_size": 6.2, "mean_absolute_difference_in_changes_between_members_as_percent_of_their_mean_size": 23.1}, "rev-vdW-DF2 against r²SCAN+rVV10": {"on_each_member's_sign": {"agree": 3, "disagree": 0}, "on_each_pair's_order": {"agree": 3, "disagree": 0}, "mean_difference": -0.0733, "mean_absolute_difference_as_percent_of_the_mean_size": 7.6, "mean_absolute_difference_in_changes_between_members_as_percent_of_their_mean_size": 46.2}, "RPBE against r²SCAN+rVV10": {"on_each_member's_sign": {"agree": 3, "disagree": 0}, "on_each_pair's_order": {"agree": 3, "disagree": 0}, "mean_difference": -0.0633, "mean_absolute_difference_as_percent_of_the_mean_size": 6.6, "mean_absolute_difference_in_changes_between_members_as_percent_of_their_mean_size": 23.1}}}, {"quantity": "the saddle's energy from the gas, in eV", "methods_and_checks": ["Plane-wave PAW DFT on slabs in VASP 6.6.1, with no zero-point terms. A learned potential proposed the structures, r²SCAN+rVV10 converged them, and any other method is a single point on those. This sort of step missed our check against measurements. Against 3 measured activation energies of hydrides' and HCl's sticking on Si(001) and Ge(001), with zero-point terms added and the lowest of our mechanisms for each, r²SCAN+rVV10 was off by 0.33 eV on average (98% of their mean size), and too low in each. On the same structures the error was 0.26 eV (77%) in HSE06-D3(BJ), 0.21 eV (62%) in rev-vdW-DF2, 0.19 eV (57%) in RPBE. An apparent activation energy of sticking is only a rough measure of the saddle's energy from the gas. These checks, and any counts of repeated searches, are from calculations in our DFT code, another code. On our DFT code's structures for 81 cases, VASP's barriers and energies differed from that code's by a mean 0.016 eV in r²SCAN+rVV10 (1.4% of their mean size), by 0.009 eV or less in HSE06-D3(BJ) and RPBE (under 1%), and by 0.031 eV in rev-vdW-DF2 (3%). In the 38 quickest of 64 cases that were repeated whole, r²SCAN+rVV10's values differed by a median 0.013 eV (1%). But three of those searches ended with another path or site, and had values up to fourfold, or 1.5 eV, apart. RPBE has no dispersion term, so can put a state that dispersion binds, as it does a large adsorbed molecule, far too high. The methods' agreement is therefore also counted without it."], "members": [{"member": "AlAs, at two bonded surface atoms (bare Al and bare As)", "note": "Its reaction energy is for the product in which SbH₂ goes to the As atom and H to the Al atom, and its other values are for a path on which SbH₂ goes to the Al atom and H to the As atom.", "r²SCAN+rVV10": 0.12, "HSE06-D3(BJ)": -0.04, "rev-vdW-DF2": 0.11, "RPBE": 0.64}, {"member": "GaP, at two bonded surface atoms (bare Ga and bare P)", "r²SCAN+rVV10": 0.3, "HSE06-D3(BJ)": 0.13, "rev-vdW-DF2": 0.33, "RPBE": 0.89}, {"member": "InP, at two bonded surface atoms (bare In and bare P)", "r²SCAN+rVV10": 0.3, "HSE06-D3(BJ)": 0.15, "rev-vdW-DF2": 0.33, "RPBE": 0.84}], "agreement": {"margin": 0.03, "all methods but RPBE": {"on_each_member's_sign": {"agree": 2, "disagree": 1}, "on_each_pair's_order": {"agree": 2, "disagree": 0, "too_close_to_tell": 1}}, "all methods": {"on_each_member's_sign": {"agree": 2, "disagree": 1}, "on_each_pair's_order": {"agree": 2, "disagree": 0, "too_close_to_tell": 1}}, "HSE06-D3(BJ) against r²SCAN+rVV10": {"on_each_member's_sign": {"agree": 2, "disagree": 1}, "on_each_pair's_order": {"agree": 2, "disagree": 0, "too_close_to_tell": 1}, "mean_difference": -0.16, "mean_absolute_difference_as_percent_of_the_mean_size": 66.7, "mean_absolute_difference_in_changes_between_members_as_percent_of_their_mean_size": 11.1}, "rev-vdW-DF2 against r²SCAN+rVV10": {"on_each_member's_sign": {"agree": 3, "disagree": 0}, "on_each_pair's_order": {"agree": 2, "disagree": 0, "too_close_to_tell": 1}, "mean_difference": 0.0167, "mean_absolute_difference_as_percent_of_the_mean_size": 9.7, "mean_absolute_difference_in_changes_between_members_as_percent_of_their_mean_size": 22.2}, "RPBE against r²SCAN+rVV10": {"on_each_member's_sign": {"agree": 3, "disagree": 0}, "on_each_pair's_order": {"agree": 2, "disagree": 0, "too_close_to_tell": 1}, "mean_difference": 0.55, "mean_absolute_difference_as_percent_of_the_mean_size": 229.2, "mean_absolute_difference_in_changes_between_members_as_percent_of_their_mean_size": 38.9}}}, {"quantity": "the adsorption energy, in eV", "methods_and_checks": ["Plane-wave PAW DFT on slabs in VASP 6.6.1, with no zero-point terms. A learned potential proposed the structures, r²SCAN+rVV10 converged them, and any other method is a single point on those. This sort of step missed our check against measurements. Against 3 measured activation energies of hydrides' and HCl's sticking on Si(001) and Ge(001), with zero-point terms added and the lowest of our mechanisms for each, r²SCAN+rVV10 was off by 0.33 eV on average (98% of their mean size), and too low in each. On the same structures the error was 0.26 eV (77%) in HSE06-D3(BJ), 0.21 eV (62%) in rev-vdW-DF2, 0.19 eV (57%) in RPBE. An apparent activation energy of sticking is only a rough measure of the saddle's energy from the gas. These checks, and any counts of repeated searches, are from calculations in our DFT code, another code. On our DFT code's structures for 81 cases, VASP's barriers and energies differed from that code's by a mean 0.016 eV in r²SCAN+rVV10 (1.4% of their mean size), by 0.009 eV or less in HSE06-D3(BJ) and RPBE (under 1%), and by 0.031 eV in rev-vdW-DF2 (3%). In the 38 quickest of 64 cases that were repeated whole, r²SCAN+rVV10's values differed by a median 0.013 eV (1%). But three of those searches ended with another path or site, and had values up to fourfold, or 1.5 eV, apart. RPBE has no dispersion term, so can put a state that dispersion binds, as it does a large adsorbed molecule, far too high. The methods' agreement is therefore also counted without it."], "members": [{"member": "AlAs, at two bonded surface atoms (bare Al and bare As)", "note": "Its reaction energy is for the product in which SbH₂ goes to the As atom and H to the Al atom, and its other values are for a path on which SbH₂ goes to the Al atom and H to the As atom.", "r²SCAN+rVV10": -0.78, "HSE06-D3(BJ)": -1.01, "rev-vdW-DF2": -0.68, "RPBE": -0.18}, {"member": "GaP, at two bonded surface atoms (bare Ga and bare P)", "r²SCAN+rVV10": -0.73, "HSE06-D3(BJ)": -0.95, "rev-vdW-DF2": -0.65, "RPBE": -0.09}, {"member": "InP, at two bonded surface atoms (bare In and bare P)", "r²SCAN+rVV10": -0.66, "HSE06-D3(BJ)": -0.86, "rev-vdW-DF2": -0.58, "RPBE": -0.07}], "agreement": {"margin": 0.03, "all methods but RPBE": {"on_each_member's_sign": {"agree": 3, "disagree": 0}, "on_each_pair's_order": {"agree": 2, "disagree": 0, "too_close_to_tell": 1}}, "all methods": {"on_each_member's_sign": {"agree": 3, "disagree": 0}, "on_each_pair's_order": {"agree": 1, "disagree": 0, "too_close_to_tell": 2}}, "HSE06-D3(BJ) against r²SCAN+rVV10": {"on_each_member's_sign": {"agree": 3, "disagree": 0}, "on_each_pair's_order": {"agree": 3, "disagree": 0}, "mean_difference": -0.217, "mean_absolute_difference_as_percent_of_the_mean_size": 30.0, "mean_absolute_difference_in_changes_between_members_as_percent_of_their_mean_size": 25.0}, "rev-vdW-DF2 against r²SCAN+rVV10": {"on_each_member's_sign": {"agree": 3, "disagree": 0}, "on_each_pair's_order": {"agree": 2, "disagree": 0, "too_close_to_tell": 1}, "mean_difference": 0.0867, "mean_absolute_difference_as_percent_of_the_mean_size": 12.0, "mean_absolute_difference_in_changes_between_members_as_percent_of_their_mean_size": 16.7}, "RPBE against r²SCAN+rVV10": {"on_each_member's_sign": {"agree": 3, "disagree": 0}, "on_each_pair's_order": {"agree": 2, "disagree": 0, "too_close_to_tell": 1}, "mean_difference": 0.61, "mean_absolute_difference_as_percent_of_the_mean_size": 84.3, "mean_absolute_difference_in_changes_between_members_as_percent_of_their_mean_size": 41.7}}}, {"quantity": "the reaction energy, in eV", "methods_and_checks": ["Plane-wave PAW DFT on slabs in VASP 6.6.1, with no zero-point terms. A learned potential proposed the structures, r²SCAN+rVV10 converged them, and any other method is a single point on those. This sort of step missed our check against measurements. Against 3 measured activation energies of hydrides' and HCl's sticking on Si(001) and Ge(001), with zero-point terms added and the lowest of our mechanisms for each, r²SCAN+rVV10 was off by 0.33 eV on average (98% of their mean size), and too low in each. On the same structures the error was 0.26 eV (77%) in HSE06-D3(BJ), 0.21 eV (62%) in rev-vdW-DF2, 0.19 eV (57%) in RPBE. An apparent activation energy of sticking is only a rough measure of the saddle's energy from the gas. These checks, and any counts of repeated searches, are from calculations in our DFT code, another code. On our DFT code's structures for 81 cases, VASP's barriers and energies differed from that code's by a mean 0.016 eV in r²SCAN+rVV10 (1.4% of their mean size), by 0.009 eV or less in HSE06-D3(BJ) and RPBE (under 1%), and by 0.031 eV in rev-vdW-DF2 (3%). In the 38 quickest of 64 cases that were repeated whole, r²SCAN+rVV10's values differed by a median 0.013 eV (1%). But three of those searches ended with another path or site, and had values up to fourfold, or 1.5 eV, apart. RPBE has no dispersion term, so can put a state that dispersion binds, as it does a large adsorbed molecule, far too high. The methods' agreement is therefore also counted without it."], "members": [{"member": "AlAs, at two bonded surface atoms (bare Al and bare As)", "note": "Its reaction energy is for the product in which SbH₂ goes to the As atom and H to the Al atom, and its other values are for a path on which SbH₂ goes to the Al atom and H to the As atom.", "r²SCAN+rVV10": -1.14, "HSE06-D3(BJ)": -1.36, "rev-vdW-DF2": -1.1, "RPBE": -0.43}, {"member": "GaP, at two bonded surface atoms (bare Ga and bare P)", "r²SCAN+rVV10": -1.27, "HSE06-D3(BJ)": -1.51, "rev-vdW-DF2": -1.18, "RPBE": -0.6}, {"member": "InP, at two bonded surface atoms (bare In and bare P)", "r²SCAN+rVV10": -1.29, "HSE06-D3(BJ)": -1.53, "rev-vdW-DF2": -1.21, "RPBE": -0.7}], "agreement": {"margin": 0.03, "all methods but RPBE": {"on_each_member's_sign": {"agree": 3, "disagree": 0}, "on_each_pair's_order": {"agree": 2, "disagree": 0, "too_close_to_tell": 1}}, "all methods": {"on_each_member's_sign": {"agree": 3, "disagree": 0}, "on_each_pair's_order": {"agree": 2, "disagree": 0, "too_close_to_tell": 1}}, "HSE06-D3(BJ) against r²SCAN+rVV10": {"on_each_member's_sign": {"agree": 3, "disagree": 0}, "on_each_pair's_order": {"agree": 2, "disagree": 0, "too_close_to_tell": 1}, "mean_difference": -0.233, "mean_absolute_difference_as_percent_of_the_mean_size": 18.9, "mean_absolute_difference_in_changes_between_members_as_percent_of_their_mean_size": 13.3}, "rev-vdW-DF2 against r²SCAN+rVV10": {"on_each_member's_sign": {"agree": 3, "disagree": 0}, "on_each_pair's_order": {"agree": 2, "disagree": 0, "too_close_to_tell": 1}, "mean_difference": 0.07, "mean_absolute_difference_as_percent_of_the_mean_size": 5.7, "mean_absolute_difference_in_changes_between_members_as_percent_of_their_mean_size": 33.3}, "RPBE against r²SCAN+rVV10": {"on_each_member's_sign": {"agree": 3, "disagree": 0}, "on_each_pair's_order": {"agree": 2, "disagree": 0, "too_close_to_tell": 1}, "mean_difference": 0.657, "mean_absolute_difference_as_percent_of_the_mean_size": 53.2, "mean_absolute_difference_in_changes_between_members_as_percent_of_their_mean_size": 80.0}}}]}